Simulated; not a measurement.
{"formula": "Cs2RbNp3O12", "space_group": "R-3m", "property": "electric field gradients and quadrupole couplings", "method": {"name": "r²SCAN", "program": "dft", "known_error": "In our tests on 74 crystals, 83 quadrupole couplings of various elements lay typically 10% from the measured ones, and within 25% four times in five, though small ones can be far off."}, "notes": ["The gradients are for atoms at rest. Vzz is the tensor's principal value of largest size. A coupling is the size of eQVzz/h, for the isotope's tabulated quadrupole moment Q (Stone, IAEA, INDC(NDS)-0833, 2021). A site's number counts its element's sites in the structure's order. The gradients are calculated with harder PAW data than usual, which can change the gradients at elements other than Np by about a tenth.", "Spin–orbit coupling is left out, which can move the gradients at and beside Np. In our tests it moved some heavy elements' by next to nothing, and Bi's in Bi₂Se₃ by over half.", "The remaining notes are on the crystal's structure and ground state.", "Where empty 5f levels set the gap, that in r²SCAN can be far narrower than a hybrid functional's, and we haven't tested it against measurement.", "With spin–orbit coupling a gap in r²SCAN is usually too narrow, so it needn't be nearer the real one than the gap without."], "caution": "Some of these results are doubtful; see the notes after them.", "structure": {"cell": {"a": 8.02, "c": 18.553}, "sites": [["Cs", "6c", 0, 0, 0.3933], ["Rb", "3a", 0, 0, 0], ["Np", "9d", 0.5, 0, 0.5], ["O", "18h", 0.1271, 0.8729, 0.1485], ["O", "18h", 0.1402, 0.8598, 0.7377]], "relaxed_in": "r²SCAN", "starting_structure": "a calculated one from the Alexandria database"}, "values": {"sites": {"Cs": {"Vzz_1e21_V_per_m2": -2.5, "asymmetry": 0.0, "isotope": "133Cs", "quadrupole_coupling_size_MHz": 0.208, "highest_NQR_line_MHz": 0.045}, "Rb": {"Vzz_1e21_V_per_m2": 1.03, "asymmetry": 0.0, "isotope": "87Rb", "quadrupole_coupling_size_MHz": 3.34, "highest_NQR_line_MHz": 1.67}, "Np": {"Vzz_1e21_V_per_m2": 113, "asymmetry": 0.13, "Vzz_axis": "towards a neighbouring O"}, "O1": {"Vzz_1e21_V_per_m2": -3.79, "asymmetry": 0.98, "isotope": "17O", "quadrupole_coupling_size_MHz": 2.35, "highest_NQR_line_MHz": 0.623}, "O2": {"Vzz_1e21_V_per_m2": 3.09, "asymmetry": 0.01, "isotope": "17O", "quadrupole_coupling_size_MHz": 1.91, "highest_NQR_line_MHz": 0.574}}}, "ground_state": {"method": "r²SCAN", "program": "dft", "energy_above_hull_meV_per_atom": 22, "magnetic_order": "none"}, "notes_on_the_results": {"notes": ["Among the atoms of Np, Vzz lies along 3 different directions.", "Where the asymmetry is near 1, Vzz's sign and axis say little."]}, "run_times": {"this_property": ["r²SCAN single point with electric field gradients (18 atoms, 5×5×5 k-mesh, 800 eV cutoff): 4.1 min on 4 vCPUs (Intel Xeon)."]}}